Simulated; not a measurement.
{"formula": "NaAuSnTe2", "space_group": "P2/c", "property": "Mössbauer parameters", "of": {"nucleus": "119Sn"}, "method": {"name": "r²SCAN+rVV10", "program": "dft", "known_error": "In our tests its isomer shifts missed 27 measured ones by 0.12 mm/s on average, and its splittings were typically a quarter off, and too large for tin(II)."}, "notes": ["The parameters are for atoms at rest. Velocities are for the γ ray of 23.87 keV. The splitting has the sign of eQVzz, for the excited level's tabulated quadrupole moment Q of −132 mb (Stone, IAEA, INDC(NDS)-0833, 2021).", "The isomer shift is against CaSnO₃ or SnO₂, from the density at the nucleus by a straight line that is fitted to the measured shifts of 27 sites. How well it ranks similar crystals hasn't been tested.", "Spin–orbit coupling is left out, which can move the gradients at and beside Au, Sn and Te. In our tests it moved some heavy elements' by next to nothing, and Bi's in Bi₂Se₃ by over half."], "values": {"sites": {"Sn": {"isomer_shift_mm_per_s": 2.99, "quadrupole_splitting_mm_per_s": -1.08, "Vzz_1e21_V_per_m2": 12.9, "asymmetry": 0.27, "Vzz_axis": "at 73° to its shortest bond (to Au)"}}}, "structure": {"cell": {"a": 7.726, "b": 4.909, "c": 8.781, "beta": 115.02}, "sites": [["Na", "2e", 0, 0.2891, 0.25], ["Au", "2b", 0.5, 0.5, 0], ["Sn", "2f", 0.5, 0.8395, 0.25], ["Te", "4g", 0.2174, 0.2053, 1.0084]], "relaxed_in": "r²SCAN+rVV10", "starting_structure": "a calculated one from the Alexandria database"}, "ground_state": {"method": "r²SCAN+rVV10", "program": "dft", "energy_above_hull_meV_per_atom": 49, "magnetic_order": "none"}, "notes_on_the_results": {"notes": ["By Löwdin's projections, Sn's valence shell holds 1.79 s and 2.17 p electrons, of which the p orbital along the axis of Vzz holds 0.62 electrons, and the two across it 0.77 each on average. These counts move charge from anions to cations, so they compare only between sites with like neighbours, and to about 0.03 electron. In our tests an imbalance of under 0.2 electron followed the gradient poorly. In a few test crystals an s electron was worth about +3.6 mm/s of shift, and a p electron −0.4."]}, "run_times": {"this_property": ["r²SCAN+rVV10 single point with electric field gradients, 2 runs (10 atoms): 28 s (630 k-points) and 39 s (1,344 k-points) on 16 vCPUs (Intel Xeon).", "r²SCAN+rVV10 single point (10 atoms, 300 k-points): 22 s on 16 vCPUs (Intel Xeon).", "Together these used 24 vCPU-minutes."]}}